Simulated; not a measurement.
{"formula": "SnTa4Se8", "space_group": "P6_3/mmc", "property": "Mössbauer parameters", "of": {"nucleus": "119Sn"}, "method": {"name": "r²SCAN", "program": "dft", "known_error": "In our tests its isomer shifts missed 27 measured ones by 0.12 mm/s on average, and its splittings were typically a quarter off, and too large for tin(II)."}, "notes": ["The parameters are for atoms at rest. Velocities are for the γ ray of 23.87 keV. The splitting has the sign of eQVzz, for the excited level's tabulated quadrupole moment Q of −132 mb (Stone, IAEA, INDC(NDS)-0833, 2021).", "The isomer shift is against CaSnO₃ or SnO₂, from the density at the nucleus by a straight line that is fitted to the measured shifts of 27 sites. How well it ranks similar crystals hasn't been tested.", "Spin–orbit coupling is left out, which can move the gradients at and beside Sn and Ta. In our tests it moved some heavy elements' by next to nothing, and Bi's in Bi₂Se₃ by over half."], "structure": {"cell": {"a": 6.966, "c": 15.064}, "sites": [["Sn", "2a", 0, 0, 0], ["Ta", "2b", 0, 0, 0.25], ["Ta", "6h", 0.4893, 0.9786, 0.25], ["Se", "4f", "1/3", "2/3", 0.134], ["Se", "12k", 0.1693, 0.3386, 0.6423]], "relaxed_in": "r²SCAN", "starting_structure": "a guess, made by putting other elements into another crystal's structure, and relaxing or resizing it with learned potentials"}, "values": {"sites": {"Sn": {"isomer_shift_mm_per_s": 3.83, "quadrupole_splitting_mm_per_s": 0.05, "Vzz_1e21_V_per_m2": -0.64, "asymmetry": 0, "Vzz_axis": "along c"}}}, "ground_state": {"method": "r²SCAN", "program": "dft", "energy_above_hull_meV_per_atom": 0, "magnetic_order": "none"}, "notes_on_the_results": {"notes": ["By Löwdin's projections, Sn's valence shell holds 1.90 s and 1.64 p electrons, of which the p orbital along the axis of Vzz holds 0.56 electrons, and the two across it 0.54 each on average. These counts move charge from anions to cations, so they compare only between sites with like neighbours, and to about 0.03 electron. In our tests an imbalance of under 0.2 electron followed the gradient poorly. In a few test crystals an s electron was worth about +3.6 mm/s of shift, and a p electron −0.4.", "The remaining notes are on the crystal's structure and ground state.", "The crystal's relaxation began in space group P6_3mc with 26 atoms in the primitive cell, and ended within 0.03 Å of the higher symmetry of space group P6_3/mmc."]}, "run_times": {"this_property": ["r²SCAN single point with electric field gradients, 2 runs (26 atoms): 13 s (108 k-points) and 45 s (256 k-points) on 16 vCPUs (Intel Xeon).", "r²SCAN single point (26 atoms, 196 k-points): 29 s on 16 vCPUs (Intel Xeon).", "Together these used 23 vCPU-minutes."]}}